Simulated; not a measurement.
{"formula": "C20H40CuN6O6", "space_group": "P-1", "property": "effective masses", "method": {"name": "r²SCAN+rVV10 without spin–orbit coupling or phonons, as the bare bands' conductivity masses, averaged over each edge's carriers at 300 K", "program": "The DFT code and BoltzTraP2 26.3.1"}, "notes": ["A carrier's mass is the harmonic mean over directions.", "The distance to the next band is the least at one k-point, among the states within 0.1 eV of the edge.", "A density-of-states mass is that of one band with both spins which would hold as many carriers.", "The moments are held in their order, which a real crystal may have lost at 300 K. Another order, even of nearly the same energy, can halve or double a heavy mass.", "Values are capped at 50 mₑ. A heavier mass is only rough, and the interpolation's noise can make it far too light.", "Coordinates of k are in the reciprocal axes of the conventional cell.", "The remaining notes are on the crystal's structure and ground state.", "r²SCAN binds monovalent Cu in oxides too weakly against divalent Cu and the metal, by about 0.1 eV for each Cu atom in our test against measurement. So it makes Cu₂O unstable against CuO and Cu, though the real one is stable.", "Without a U, the gap in r²SCAN+rVV10 of a compound with moments on an open d shell can be several times too narrow.", "r²SCAN+rVV10 can choose the wrong magnetic order, or give one to a crystal that really has none."], "caution": "Some of these results are doubtful; see the notes after them.", "values": {"electron_mass_mₑ": "over 50", "electron_masses_by_direction_mₑ": {"at 18° from [1−10]": "over 50", "at 18° from the normal to the ab plane": "over 50", "at 7° from [110]": "over 50"}, "electron_density_of_states_mass_mₑ": 13, "effective_density_of_conduction_states_at_300_K_per_cm3": 1.2e+21, "conduction_bottom_at": "zone-boundary point k = (0.5, 0, 0.5)", "distance_to_the_next_conduction_band_of_its_spin_eV": 1.3, "distance_to_the_conduction_bottom_of_the_other_spin_eV": 1.31, "hole_mass_mₑ": 49, "hole_masses_by_direction_mₑ": {"at 2° from [1−10]": 20, "at 2° from the normal to the ab plane": "over 50", "at 3° from [110]": "over 50"}, "hole_density_of_states_mass_mₑ": 10, "effective_density_of_valence_states_at_300_K_per_cm3": 8.1e+20, "valence_top_at": "Γ", "distance_to_the_next_valence_band_of_its_spin_eV": 0.74, "distance_to_the_valence_top_of_the_other_spin_eV": 0.43}, "structure": {"cell": {"a": 8.209, "b": 8.567, "c": 9.06, "alpha": 67.94, "beta": 69.28, "gamma": 75.88}, "sites": [["N", "2i", 0.0579, 0.0234, 0.7578], ["N", "2i", 0.1863, 0.7912, 0.0091], ["N", "2i", 0.3352, 0.1614, 0.0077], ["H", "2i", 0.0419, 0.0318, 0.2393], ["H", "2i", 0.0243, 0.4317, 0.3047], ["H", "2i", 0.0986, 0.4603, 0.0912], ["H", "2i", 0.0807, 0.3991, 0.8312], ["H", "2i", 0.0868, 0.198, 0.5151], ["H", "2i", 0.1104, 0.6914, 0.8688], ["H", "2i", 0.1383, 0.5884, 0.4198], ["H", "2i", 0.1541, 0.257, 0.6492], ["H", "2i", 0.1587, 0.8288, 0.5533], ["H", "2i", 0.2287, 0.7772, 0.2925], ["H", "2i", 0.2746, 1.0063, 0.4448], ["H", "2i", 0.2941, 0.8422, 0.9945], ["H", "2i", 0.3035, 0.5683, 0.1521], ["H", "2i", 0.3294, 0.9819, 0.7084], ["H", "2i", 0.3306, 0.5336, 0.6593], ["H", "2i", 0.3841, 0.5076, 0.9204], ["H", "2i", 0.4445, 0.4831, 0.369], ["H", "2i", 0.4704, 0.7534, 0.3922], ["H", "2i", 0.4545, 0.1695, 0.4925], ["H", "2i", 0.4992, 0.686, 0.8186], ["Cu", "1a", 0, 0, 0], ["C", "2i", 0.0454, 0.5282, 0.182], ["C", "2i", 0.0528, 0.1989, 0.6433], ["C", "2i", 0.1281, 0.7016, 0.3127], ["C", "2i", 0.1728, 0.6417, 0.1625], ["C", "2i", 0.2223, 0.7491, 0.8552], ["C", "2i", 0.2272, 0.9165, 0.7133], ["C", "2i", 0.2673, 0.8868, 0.5475], ["C", "2i", 0.392, 0.6292, 0.8202], ["C", "2i", 0.4318, 0.6006, 0.6538], ["C", "2i", 0.4392, 0.7695, 0.5138], ["O", "2i", 0.2627, 0.1369, 0.1606], ["O", "2i", 0.2519, 0.1517, 0.9188], ["O", "2i", 0.4884, 0.1973, 0.9418]], "relaxed_in": "r²SCAN+rVV10", "starting_structure": "a measured one from the Crystallography Open Database"}, "ground_state": {"method": "r²SCAN+rVV10", "program": "dft", "energy_above_hull_meV_per_atom": 215, "magnetic_order": "ferromagnetic", "kind_of_order_is_decided_in_this_method": false}, "notes_on_the_results": {"notes": ["Electrons, whose edge lies at the zone-boundary point k = (0.5, 0, 0.5): 69 mₑ at 18° from [1−10], 150 at 18° from the normal to the ab plane and 1000 at 7° from [110], with a harmonic mean of 140. Their density-of-states mass, that of one band with both spins which would hold as many carriers as all their valleys do, is 13.2 mₑ. At the edge's own wavevector, the next band of its spin lies 1.32 eV higher. Among the states within 0.1 eV of the edge, that vertical distance falls to about 1.30 eV. The other spin's edge lies about 1.31 eV higher.", "Holes, whose edge lies at Γ: 19.8 mₑ at 2° from [1−10], 130 at 2° from the normal to the ab plane and 440 at 3° from [110], with a harmonic mean of 49.4. Their density-of-states mass, that of one band with both spins which would hold as many carriers as all their valleys do, is 10.1 mₑ. At the edge's own wavevector, the next band of its spin lies 0.77 eV lower. Among the states within 0.1 eV of the edge, that vertical distance falls to about 0.74 eV. The other spin's edge lies about 0.43 eV lower.", "The gap of these bands, 1.61 eV, is well under HSE06's, 3.62, but HSE06 can overstate the gaps of such compounds, so either may be the nearer.", "The remaining notes are on the crystal's structure and ground state.", "The magnetic order is undecided, since the lowest states are too close to rank with confidence. The spins lie 8.2 Å or more apart and hardly couple, so they would be paramagnetic at all but the lowest temperatures."], "on_the_method": {"known_error": "We have no test on magnets or on crystals of molecules or on bands as narrow as its electrons' and holes', whose masses depend strongly on the functional, and whose real carriers often hop as small polarons."}}, "run_times": {"this_property": ["r²SCAN+rVV10 single point with band energies, 5 runs (73 atoms, 80 k-points, spin-polarised): from 36 s (bands at 1 k-point) to 4.6 min (bands at 320 k-points) on 16 vCPUs, summing to 10 min.", "BoltzTraP2, band interpolation and Boltzmann transport (73 atoms, 3 bands, 79 irreducible k-points): 3 s on 4 vCPUs (AMD EPYC).", "Together these used 2.7 vCPU-hours."]}}